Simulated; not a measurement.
{"formula": "Na2BeCl4", "space_group": "Pnma", "property": "effective masses", "method": {"name": "r²SCAN without spin–orbit coupling or phonons, as the bare bands' conductivity masses, averaged over each edge's carriers at 300 K", "program": "The DFT code and BoltzTraP2 26.3.1", "known_error": "We have no test on bands as narrow as its holes', whose masses depend strongly on the functional, and whose real carriers often hop as small polarons, while in our tests the electrons' masses of 12 semiconductors were 8% off HSE06's."}, "notes": ["A carrier's mass is the harmonic mean over directions.", "The distance to the next band is the least at one k-point, among the states within 0.1 eV of the edge.", "The remaining notes are on the crystal's structure and ground state.", "The gap of a halide in r²SCAN is typically 25 to 35% too narrow, by our tests."], "values": {"electron_mass_mₑ": 0.46, "electron_masses_by_direction_mₑ": {"along b": 0.44, "along c": 0.46, "along a": 0.47}, "electron_density_of_states_mass_mₑ": 0.45, "effective_density_of_conduction_states_at_300_K_per_cm3": 7.6e+18, "conduction_bottom_at": "Γ", "distance_to_the_next_conduction_band_eV": 0.8, "hole_mass_mₑ": 5.8, "hole_masses_by_direction_mₑ": {"along a": 4.8, "along b": 5.1, "along c": 9.2}, "hole_density_of_states_mass_mₑ": 5.4, "effective_density_of_valence_states_at_300_K_per_cm3": 3.1e+20, "valence_top_at": "Γ", "distance_to_the_next_valence_band_eV": 0.0}, "structure": {"cell": {"a": 13.324, "b": 8.038, "c": 6.088}, "sites": [["Na", "4a", 0, 0, 0], ["Na", "4c", 0.2274, 0.25, 0.4817], ["Be", "4c", 0.4074, 0.25, 0.9037], ["Cl", "4c", 0.0511, 0.25, 0.7181], ["Cl", "4c", 0.4078, 0.25, 0.2351], ["Cl", "8d", 0.164, 0.5462, 0.2771]], "relaxed_in": "r²SCAN", "starting_structure": "a calculated one from the Materials Project"}, "ground_state": {"method": "r²SCAN", "program": "dft", "energy_above_hull_meV_per_atom": 0, "magnetic_order": "none"}, "run_times": {"this_property": ["r²SCAN single point with band energies, 6 runs (28 atoms, 18 k-points): from 7 s (bands at 24 k-points) to 49 s (bands at 320 k-points) on 16 vCPUs, summing to 2.9 min.", "BoltzTraP2, band interpolation and Boltzmann transport (28 atoms, 18 bands, 340 irreducible k-points): 11 s on 4 vCPUs (Intel Xeon).", "Together these used 47 vCPU-minutes."]}}